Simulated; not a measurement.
{"formula": "Pa2CHTe2", "space_group": "Ibam", "property": "band gap", "method": {"name": "HSE06, without phonons or spin–orbit coupling", "program": "The DFT code, with its own PAW data", "known_error": "We have no test on such magnets, and in our tests on four magnetic dioxides of actinides HSE06 missed the measured gap by 0.3 eV on average."}, "notes": ["HSE06 with spin–orbit coupling isn't set up here for magnets.", "Spin–orbit coupling, which is left out, splits a partly filled f shell, and may change this gap markedly.", "The remaining notes are on the crystal's structure and ground state.", "Few compounds of Pa have been made, so a missing competing phase is likelier than usual.", "A partly filled 5f shell has several states in r²SCAN, and a calculation can end in one that is up to 0.1 eV per atom above the lowest, with another gap and another ranking of the magnetic orders. In our tests, r²SCAN's volumes for metals with moments on uranium, plutonium or americium ran from 6% too small to 15% too large.", "The ground state's moments on protactinium are the spins alone, without the orbital moments that spin–orbit coupling brings. The real moments on protactinium, and their order, may be quite different, and in many such metals they vanish.", "DFT can miss strong correlation in the 5f bands of protactinium, so the real states at the Fermi level may be quite different.", "r²SCAN can give a metal moments that are too large, or that the real one lacks, and can choose the wrong order."], "caution": "The crystal's structure or ground state is in some doubt; see the notes after the results.", "structure": {"cell": {"a": 5.766, "b": 14.921, "c": 5.806}, "sites": [["Pa", "8j", 0.2252, 0.0831, 0], ["C", "4a", 0, 0, 0.25], ["H", "4b", 0.5, 0, 0.25], ["Te", "8j", 0.233, 0.3238, 0]], "relaxed_in": "r²SCAN", "starting_structure": "a calculated one from the Alexandria database"}, "values": {"band_gap_eV": 0.42, "gap_type": null, "least_direct_gap_eV": null, "band_gap_with_spin_orbit_eV": null, "sizes_of_the_largest_moments_within_atomic_spheres_μB": {"Pa": 0.68}}, "ground_state": {"method": "r²SCAN", "program": "dft", "energy_above_hull_meV_per_atom": 13, "band_gap_eV": 0.0, "band_gap_with_spin_orbit_eV": 0.0, "magnetic_order": "ferromagnetic", "kind_of_order_is_decided_in_this_method": false}, "notes_on_the_results": {"notes": ["By itself the majority spin has a gap of 0.42 eV, and the minority spin one of 0.79.", "The band edges were sought over the whole zone, but the least direct gap wasn't.", "HSE06's state is the lowest that the DFT code found in a search among other orbitals, spin states and valences, in the ground state's cell and magnetic order.", "It lies 7.0 meV per atom below the state that HSE06 reaches without a search, which over the whole zone has no gap, or one under 0.05 eV.", "That search began from unequal moments on like atoms, after one from the ground state's moments had ended higher.", "Atoms of Pa whose moments are alike in size in r²SCAN, at about 0.36 μB, have from 0.10 to 0.68 μB in it.", "Its electrons have less symmetry than the structure, which wasn't relaxed in that state.", "A distortion would probably widen the gap.", "The search can miss a lower state, and doesn't try orders of the charges or orbitals that need a larger cell.", "The gap is from a k-mesh of 64 points, and changes by under 1% on one of 242.", "The remaining notes are on the crystal's structure and ground state.", "The magnetic order is undecided, since the lowest states are too close to rank with confidence.", "Spin–orbit coupling takes the ground state's density of states at the Fermi level from 0.49 to 0.65 per eV per atom. So large a change may come from a sharp peak, and is then unreliable."]}, "run_times": {"this_property": ["HSE06 single point (12 atoms, 64 k-points, spin-polarised): 61 s on 16 vCPUs (Intel Xeon).", "HSE06 first search for a lower state of the electrons (12 atoms, 64 k-points, spin-polarised): 20 min on 16 vCPUs (Intel Xeon).", "HSE06 single point from unequal moments, 3 runs (12 atoms, 64 k-points, spin-polarised): 67 s to 1.9 min each on 16 vCPUs (Intel Xeon), summing to 4.7 min.", "HSE06 search for a lower state of the electrons (12 atoms, 64 k-points, spin-polarised): 19 min on 16 vCPUs (Intel Xeon).", "HSE06 single point with a search for the band edges (12 atoms, 64 k-points, spin-polarised): 89 s on 16 vCPUs (Intel Xeon).", "HSE06 single point with a search for the band edges, on a denser k-mesh (12 atoms, 242 k-points, spin-polarised): 5.8 min on 16 vCPUs (Intel Xeon).", "HSE06 single point, repeated for the band edges of the state without a search (12 atoms, 64 k-points, spin-polarised): 2.1 min on 16 vCPUs (Intel Xeon).", "HSE06 single point for the band edges of the state without a search (12 atoms, 64 k-points, spin-polarised): 3.9 min on 16 vCPUs (Intel Xeon).", "Together these used 16 vCPU-hours."]}}